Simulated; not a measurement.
{"reaction": "SiH3(NMe2) + HF → SiH2F(NMe2) + H2", "what": "Exchange of H in (dimethylamino)silane with HF, in the gas", "ligands": {"NMe2": "dimethylamido"}, "about": "Each species is calculated as one uncharged molecule in vacuum, in its lowest form found, whatever its form in a real solid, liquid or vapour. Molecules are chosen to fill series, and some have never been made.", "series": ["Exchange of H in SiH3Z with HF, in the gas", "Exchange of H in SiH3(NMe2) with a co-reactant, in the gas"], "method": {"program": "The DFT code, in Gaussian basis sets, with all electrons and scalar relativity (X2C).", "structures": "Shapes, conformers and spins were searched with the learned potential OrbMol-v2. The lowest few of each spin were then relaxed in PBE0-D3(BJ), which also gave the harmonic vibrations. That used x2c-TZVPPall on C and H, and the energies' basis on other atoms.", "energies": "Single points on those structures, each with a search for lower electronic states, in x2c-TZVPPall (quadruple zeta from K on) with added diffuse functions, and with no counterpoise correction. Open shells are unrestricted, and so is a singlet where that lowers it. Each species has the spin that is lowest in ωB97M-V, which is the main method. ωB97M(2) is a double hybrid.", "CCSD(T)": "On restricted Hartree–Fock orbitals, in x2c-TZVPPall, plus MP2's change on going to x2c-QZVPPall with added diffuse functions. Hf to Hg instead have cc-pwCVTZ-PP and cc-pwCVQZ-PP, with core potentials. The valence is correlated, with any shells just under it, and the rest is frozen. It isn't extrapolated to a complete basis.", "thermal_terms": "An ideal gas at 1 bar, of rigid rotors with PBE0-D3(BJ)'s unscaled harmonic vibrations. The entropy of modes under about 100 cm⁻¹ is damped by Grimme's formula. Only one conformer counts, so entropies and free energies of floppy molecules are rough. All the methods share these terms, and the spin–orbit shift.", "charges_and_bond_orders": "Intrinsic charges and spin populations come from the DFT code's own form of intrinsic atomic orbitals, and bond orders are Wiberg–Mayer indices in similar orbitals.", "spin_orbit_coupling": "Only degenerate radicals' first-order lowering is counted, from their PBE0 orbitals, or for a free atom from the DFT code's built-in PBE atom."}, "check_against_measurements": "On 30 measured exchange enthalpies (nearly all the mean, per ligand, of replacing all of a centre's halides, methyls or hydrides with HF or water), ωB97M-V is off by a mean of 5 kJ/mol (11%), and passes the marks that were set beforehand. Its changes between like molecules are 19% off, and 58 of the 58 clear ones have the right sign. The other methods' mean errors are PBE0-D3(BJ) 15% on 32, r²SCAN-D4 10% on 32, ωB97M(2) 9.7%, CCSD(T) 7.6%. Cases that the two ωB97M functionals were probably fitted to don't count for those.", "check_of_the_search": "Of 139 random reactions that were searched again, with 2.5 times the effort and other random starts, 0 of 263 species and 2 of 32 saddles came out over 4 kJ/mol lower. The largest fall in a barrier was 41 kJ/mol (13%). The reaction enthalpies moved by a mean of 0.1 kJ/mol (0.04%). That leaves out 1 whose repeat hadn't ended.", "products_less_reactants": {"enthalpy_at_298_K_kJ_per_mol": {"ωB97M-V": -144.5, "PBE0-D3(BJ)": -134.3, "r²SCAN-D4": -149.1, "ωB97M(2)": -143.7, "CCSD(T)": -145.2}, "agreement": "The 5 values agree on its sign. They span 15 kJ/mol, or 10% of ωB97M-V's.", "its_parts_kJ_per_mol": {"ωB97M-V electronic energy": -136.8, "spin–orbit shift": 0.0, "PBE0-D3(BJ) zero-point energy": -9.0, "heating to 298 K": 1.3}, "PBE0-D3(BJ)_entropy_at_298_K_J_per_mol_K": -28, "ωB97M-V_Gibbs_energy_at_1_bar_kJ_per_mol": {"298 K": -136, "500 K": -130, "700 K": -125}, "D3(BJ)_dispersion's_part_of_PBE0's_value_kJ_per_mol": -0.4}, "barrier": {"path": "One step, in the reactant's spin, in which one molecule of the co-reactant binds to the centre, and passes a hydrogen to the leaving ligand's donor atom. No other mechanism was searched, and one may be faster. Any complex of the two reactants isn't calculated here. Where a Lewis acid meets a base such as NH3 or H2O, the barrier from their complex can be higher by 100 kJ/mol or more.", "search": "It's the lowest found in 24 tries with the learned potential OrbMol-v2, refined in PBE0-D3(BJ). Only the potential's own saddle, which lies close by, was followed downhill to both sides.", "check_against_measurements": "This kind of step is unchecked, as the check had no such case. A check on 9 measured activation energies (of β-hydride elimination from alkyls of B, Al and Ga, and of the decay of SiH4, Si2H6 and GeH4) missed its marks, as only 5 gave a saddle in PBE0. With ωB97M-V added for such saddles, 9 of the same cases give one, and ωB97M-V is off by a mean of 10 kJ/mol (6.3%), and most on Si2H6, whose saddle lies under its products. Its changes between like molecules are 83% off, and too few are clear for a verdict.", "from_the_separate_reactants_to_the_saddle_without_tunnelling": {"enthalpy_at_298_K_kJ_per_mol": {"ωB97M-V": 99.2, "PBE0-D3(BJ)": 93.2, "r²SCAN-D4": 81.7, "ωB97M(2)": 105.8, "CCSD(T)": 112.0}, "agreement": "The 5 values agree on its sign. They span 30 kJ/mol, or 31% of ωB97M-V's.", "its_parts_kJ_per_mol": {"ωB97M-V electronic energy": 104.5, "spin–orbit shift": 0.0, "PBE0-D3(BJ) zero-point energy": 0.2, "heating to 298 K": -5.5}, "PBE0-D3(BJ)_entropy_at_298_K_J_per_mol_K": -145, "ωB97M-V_Gibbs_energy_at_1_bar_kJ_per_mol": {"298 K": 142, "500 K": 173, "700 K": 203}, "D3(BJ)_dispersion's_part_of_PBE0's_value_kJ_per_mol": -4.3}, "saddle_in_PBE0-D3(BJ)": {"imaginary_wavenumber_cm⁻¹": 997, "breaking": [{"bond": "F–H", "length_Å": 1.223, "order": 0.28}, {"bond": "Si–H", "length_Å": 1.734, "order": 0.38}], "forming": [{"bond": "H–H", "length_Å": 0.956, "order": 0.44}, {"bond": "Si–F", "length_Å": 1.987, "order": 0.26}], "moving_hydrogen's_intrinsic_charge_e": 0.28, "centre's_intrinsic_charge_e": 1.02, "atoms_Å": "Si 0.000 0.000 0.000; H 1.071 -0.396 0.929; H -0.902 1.371 0.560; H 0.017 -0.113 -1.467; C -2.452 -1.194 -0.384; N -1.264 -1.089 0.428; C -1.489 -1.451 1.806; H -3.255 -0.523 -0.044; H -2.844 -2.216 -0.357; H -2.225 -0.949 -1.423; H -0.557 -1.393 2.371; H -1.862 -2.478 1.875; H -2.226 -0.798 2.297; F 1.012 1.692 -0.246; H -0.099 1.789 0.255"}}, "rates": {"method": "Transition-state theory for this one path, with no tunnelling or recrossing, for a free precursor molecule in 100 Pa of the co-reactant. It's capped where the step or its reverse would outrun the collisions of hard spheres 5 Å across. Where the two bind by over about 90 kJ/mol, most of the precursor can be held as their complex, and reacts more slowly than this. It's the forward rate alone, in the high-pressure limit, so a small molecule at a reactor's pressure can be far slower, and a surface far faster. The rates aren't checked against measurements, and an error of 10 kJ/mol changes one 8-fold at 300 °C. The methods share their entropies, whose error can be tenfold too, and isn't in the spread.", "200 °C": {"log10_of_the_rate_per_s": {"ωB97M-V": -8.6, "PBE0-D3(BJ)": -7.9, "r²SCAN-D4": -6.7, "ωB97M(2)": -9.3, "CCSD(T)": -10.0}, "spread_across_methods_in_powers_of_ten": 3.3, "in_ωB97M-V": {"set_by": "the saddle", "ΔH_kJ_per_mol": 98, "log10_of_the_prefactor_of_exp(−ΔH/RT)_per_s": 2.2}}, "300 °C": {"log10_of_the_rate_per_s": {"ωB97M-V": -6.7, "PBE0-D3(BJ)": -6.1, "r²SCAN-D4": -5.1, "ωB97M(2)": -7.3, "CCSD(T)": -7.8}, "spread_across_methods_in_powers_of_ten": 2.8, "in_ωB97M-V": {"set_by": "the saddle", "ΔH_kJ_per_mol": 98, "log10_of_the_prefactor_of_exp(−ΔH/RT)_per_s": 2.3}}, "400 °C": {"log10_of_the_rate_per_s": {"ωB97M-V": -5.3, "PBE0-D3(BJ)": -4.8, "r²SCAN-D4": -3.9, "ωB97M(2)": -5.8, "CCSD(T)": -6.3}, "spread_across_methods_in_powers_of_ten": 2.4, "in_ωB97M-V": {"set_by": "the saddle", "ΔH_kJ_per_mol": 98, "log10_of_the_prefactor_of_exp(−ΔH/RT)_per_s": 2.3}}}, "species": [{"species": "SiH3(NMe2)", "name": "(dimethylamino)silane", "formula": "C2H9NSi", "spin": "singlet", "starts_relaxed": {"by the learned potential": 16, "by DFT, until clearly higher": 1}, "in_PBE0-D3(BJ)": {"bonds_to_the_centre": [{"ligand": "H", "count": 2, "distances_Å": {"Si–H": 1.485}, "bond_order": 0.95, "relaxed_force_constant_N_per_m": 281, "ligand's_intrinsic_charge_e": -0.14}, {"ligand": "H", "count": 1, "distances_Å": {"Si–H": 1.497}, "bond_order": 0.89, "relaxed_force_constant_N_per_m": 265, "ligand's_intrinsic_charge_e": -0.17}, {"ligand": "NMe2", "count": 1, "distances_Å": {"Si–N": 1.717}, "bond_order": 0.89, "relaxed_force_constant_N_per_m": 412, "ligand's_intrinsic_charge_e": -0.34}], "angles_degrees": {"H–Si–H": [107, 111], "H–Si–N": [108, 115]}, "centre's_charge_e": {"intrinsic": 0.79, "Bader": 2.82}, "dipole_moment_D": 0.99, "highest_filled_level_eV": -6.41, "orbital_gap_eV": 6.18, "zero_point_energy_kJ_per_mol": 281.1, "entropy_at_298_K_J_per_mol_K": 327, "strongest_harmonic_infrared_bands_[cm⁻¹,km/mol]": [[968, 325], [2151, 180], [2220, 212], [2979, 172], [3036, 86]], "atoms_Å": "Si 0.000 0.000 0.000; H 1.005 0.355 1.035; H -0.252 1.139 -0.920; H 0.577 -1.113 -0.817; C -2.717 -0.408 0.069; N -1.474 -0.368 0.800; C -1.480 -1.180 1.992; H -3.546 -0.082 0.707; H -2.961 -1.416 -0.300; H -2.676 0.263 -0.791; H -0.539 -1.070 2.533; H -1.625 -2.249 1.778; H -2.289 -0.866 2.663"}}, {"species": "HF", "name": "hydrogen fluoride", "formula": "HF", "smiles": "F", "spin": "singlet"}, {"species": "SiH2F(NMe2)", "name": "(dimethylamino)fluorosilane", "formula": "C2H8FNSi", "spin": "singlet", "starts_relaxed": {"by the learned potential": 24, "by DFT, until clearly higher": 1}, "in_PBE0-D3(BJ)": {"bonds_to_the_centre": [{"ligand": "H", "count": 2, "distances_Å": {"Si–H": 1.479}, "bond_order": 0.91, "relaxed_force_constant_N_per_m": 290, "ligand's_intrinsic_charge_e": -0.16}, {"ligand": "F", "count": 1, "distances_Å": {"Si–F": 1.608}, "bond_order": 0.62, "relaxed_force_constant_N_per_m": 482, "ligand's_intrinsic_charge_e": -0.58}, {"ligand": "NMe2", "count": 1, "distances_Å": {"Si–N": 1.694}, "bond_order": 0.94, "relaxed_force_constant_N_per_m": 478, "ligand's_intrinsic_charge_e": -0.32}], "angles_degrees": {"F–Si–H": [105], "F–Si–N": [115], "H–Si–H": [115], "H–Si–N": [108]}, "centre's_charge_e": {"intrinsic": 1.23, "Bader": 3.0}, "dipole_moment_D": 2.06, "highest_filled_level_eV": -6.91, "orbital_gap_eV": 6.69, "zero_point_energy_kJ_per_mol": 270.6, "entropy_at_298_K_J_per_mol_K": 342, "strongest_harmonic_infrared_bands_[cm⁻¹,km/mol]": [[921, 161], [937, 177], [1043, 111], [2252, 214], [3001, 140]], "atoms_Å": "Si 0.000 0.000 0.000; H 1.446 0.049 0.308; H -0.323 -0.126 -1.438; F -0.580 1.433 0.444; C -0.214 -1.745 2.118; N -0.674 -1.322 0.816; C -1.930 -1.916 0.422; H 0.754 -1.295 2.345; H -0.095 -2.834 2.149; H -0.914 -1.462 2.913; H -2.208 -1.591 -0.582; H -2.745 -1.644 1.104; H -1.853 -3.009 0.413"}}, {"species": "H2", "name": "hydrogen", "formula": "H2", "smiles": "[H][H]", "spin": "singlet"}], "run_times": ["search over shapes, conformers and spins, with the learned potential OrbMol-v2, 4 runs (2 to 13 atoms): 10 to 31 s each on 4 vCPUs (AMD EPYC).", "PBE0-D3(BJ) relaxations and vibrations, in the DFT code, 4 runs (2 to 13 atoms): 3 to 77 s each on 4 vCPUs (AMD EPYC).", "single points in four functionals, with PBE0's charges and bond orders, in the DFT code, 5 runs (2 to 15 atoms): 9 to 61 s each on 4 vCPUs (AMD EPYC).", "CCSD(T) in a triple-zeta basis, and MP2 in a quadruple-zeta one, in the DFT code, 3 runs (13 to 15 atoms): 14 to 47 s each on 16 vCPUs (AMD EPYC).", "CCSD(T) in a triple-zeta basis, and MP2 in a quadruple-zeta one, in the DFT code, 2 runs (2 atoms): 3 s each on 4 vCPUs (AMD EPYC).", "search for the saddle point, with the learned potential OrbMol-v2 (15 atoms): 186 s on 4 vCPUs (AMD EPYC).", "PBE0-D3(BJ) saddle search and vibrations, in the DFT code (15 atoms): 78 s on 4 vCPUs (AMD EPYC)."]}